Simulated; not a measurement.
{"formula": "W7Mo", "space_group": "Im-3m", "property": "Raman spectrum", "method": {"name": "harmonic modes at Γ, from force constants by perturbation theory in r²SCAN", "program": "The DFT code, with our own scripts for the modes and their symmetries", "known_error": "In our tests on 8 metals, half of 23 measured Raman lines were met within 2.1%, but three were 13 to 15% off."}, "notes": ["The k-points can move a metal's low modes far: in our tests a denser mesh raised one by half in one metal, and made a large imaginary one real in another.", "The values leave out spin–orbit coupling."], "values": {"lines_allowed_by_symmetry": 0, "strongest_line_cm-1": null, "strongest_line_percent_of_area": null, "strongest_line_efficiency_1e-9_per_cm_per_sr": 0, "total_efficiency_1e-9_per_cm_per_sr": 0, "lines": [], "optical_modes_by_where_symmetry_allows_them": {"infrared": "4T1u", "neither Raman nor infrared": "A2u + Eu + 2T2u"}}, "structure": {"cell": {"a": 6.336}, "sites": [["W", "6b", 0, 0.5, 0.5], ["W", "8c", 0.25, 0.25, 0.25], ["Mo", "2a", 0, 0, 0]], "relaxed_in": "r²SCAN", "starting_structure": "an ordered model of a disordered alloy, made by putting other elements into a structure from the Materials Project or the Crystallography Open Database and relaxing it with the learned potential PET-OMat"}, "ground_state": {"method": "r²SCAN", "program": "dft", "energy_above_hull_meV_per_atom": 8, "magnetic_order": "none"}, "notes_on_the_results": {"notes": ["There is no first-order Raman line. Weaker scattering by pairs of phonons isn't calculated.", "A separate calculation of its harmonic spectrum, by frozen waves, found no imaginary mode at its own wavevectors.", "The remaining notes are on the crystal's structure and ground state.", "The crystal lies 8 meV per atom above another structure of this formula, one from Alexandria in space group R-3m."]}, "run_times": {"this_property": ["r²SCAN DFPT Γ-point phonons with their ground state (8 atoms, 9×9×9 k-mesh): 3.3 min on 16 vCPUs (AMD EPYC)."]}}